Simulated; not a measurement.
{"material": "P6₃/mmc Ta₃AlC₂(0001) on P6₃/mmc Pm(0001)", "family": "joints between two conductors", "design": {"substrate": "Pm", "film": "Ta3AlC2", "fit": 1}, "method": "One abrupt interface between two stoichiometric slabs in vacuum, at 0 K, with the film strained to the substrate. Indices are on the axes of each space group's standard setting. Each crystal was relaxed beforehand in r²SCAN+rVV10 in VASP. The learned potential PET-MAD ranked its faces and endings, and with D3 chose the arrangement, and but for magnetic metals and some other magnets set the film's thinning and inner displacements and each slab's far face, which DFT holds as they are. r²SCAN+rVV10 in our DFT code (PAW, 480 eV, dipole correction) relaxed up to 6 Å on each side of the interface, and the same atoms of each slab alone, for up to three pairs of endings. The values are those of the pair with the highest work of separation less the cost of its two cuts, which is the potential's less what the bare slabs gain in DFT.", "check_against_measurements": {"summary": "The works were compared with published values for 30 pairs. The 6 pairs of solid elements, whose values rest on estimated surface energies, were 0.27 J/m² off (root mean square), but the 24 of a metal on a carbide, nitride or boride, mostly measured as liquid drops and then raised by 28% (the median by which the solid metals' calculated surface energies exceed their liquids' measured surface tensions), were 1.3 J/m² too high on average, and their differences hardly beat predicting none (1.15 against 1.26 J/m²). The work functions of 41 faces, nearly all of elements, were 0.31 eV off, and 0.11 eV too low on average. Works between other compounds, and the distance, are unchecked. About a fifth of the library was added after this comparison: most of its magnets, ordered alloys and semimetals, every crystal of over 24 atoms, and those with Pr, Nd or a noble gas.", "properties": {"work of separation": {"bar": "missed, with an error in a change of 1.18 J/m², against a bar of 0.45 and 1.44 for predicting no change", "least_change_taken_as_resolved": "1.45 J/m²"}, "contact potential": {"bar": "missed, with an error in a change of 0.41 eV, against a bar of 0.30 and 0.82 for predicting no change", "least_change_taken_as_resolved": "0.45 eV"}}}, "warnings": ["The 4f electrons of Pm are held in the core, as for a trivalent atom, by pslibrary's PAW files with an added f projector that was set by agreement with VASP.", "Nothing tests how far the two crystals would react in time, or whether this interface could be grown. Other faces, endings or oxygen contents can give very different values."], "caution": "Some of these results are doubtful; see the notes after them.", "substrate": {"formula": "Pm", "space_group": "P6_3/mmc", "lattice_lengths_A": [3.66, 3.66, 11.747], "face": "(0001)", "cells_in_the_ending": 1, "outer_planes_before_relaxing": "Pm, Pm at 2.9 Å", "bare_work_function_eV": 3.35}, "film": {"formula": "Ta3AlC2", "space_group": "P6_3/mmc", "lattice_lengths_A": [3.081, 3.081, 19.154], "face": "(0001)", "cells_in_the_ending": 1, "outer_planes_before_relaxing": "Ta, C at 1.3 Å, Ta at 2.6 Å", "on_the_relaxed_bare_face": "each element's outermost atom lies at a depth of 0.0 Å for Ta, 1.1 Å for C and 7.1 Å for Al", "note": "The lattice lengths are the unstrained crystal's, and the bare levels the strained film's.", "bare_work_function_eV": 5.03}, "fit": "4 cells of Ta₃AlC₂(0001) on 3 of Pm(0001), with [2-1-10] along [1-100], in 34.8 Å² and 60 atoms; the film is strained by +2.9% and +2.9% in the plane and −2.7% along its normal", "values": {"work_of_separation_J_per_m2": 3.09, "shortest_distance_across_A": 3.02, "contact_potential_eV": 1.68}, "standard_errors": {}, "definitions": {"work_of_separation_J_per_m2": "The energy to part the interface into two relaxed slabs, with the film still strained.", "shortest_distance_across_A": "The shortest distance between an atom of the substrate and one of the film.", "contact_potential_eV": "The film's work function less the substrate's, on the bare faces that join."}, "search": ["the learned potential PET-MAD, with D3's dispersion, relaxed 32 placings of 2 pairs of endings, and has a work of separation of 3.35 J/m² for this one", "Pm ends, before relaxing and in one cell of its face, in Pm, Pm at 2.9 Å", "Ta₃AlC₂ ends, before relaxing and in one cell of its face, in Ta, C at 1.3 Å, Ta at 2.6 Å", "the potential has no spin, and was given La in place of Pm"], "other_endings": ["in the same DFT with Ta₃AlC₂ ending in Al, Ta at 2.2 Å, which ranks 0.21 J/m² behind: contact potential +0.90 eV and work of separation 2.92 J/m², with a bare work function of 4.25 eV for Ta₃AlC₂ and Al–Pm nearest across (its joined cell's furthest atom, of Al, moved 0.40 Å)"], "bonding": "shortest distance across 3.02 Å (Ta–Pm, the film's atom first); contacts within 1.17 times their covalent radii and 0.7 Å of both atoms' shortest: Ta–Pm 20.1 per nm² at 3.02–3.71 Å", "structure": {"cell_A": [[0.0, 6.34, 0.0], [-5.491, -3.17, 0.0], [0.0, 0.0, 40.96]], "symbols": "Pm Pm Pm Pm Pm Pm Pm Pm Pm Pm Pm Pm Al Ta C Ta C Ta Al Ta C Ta C Ta Al Ta C Ta C Ta Al Ta C Ta C Ta Al Ta C Ta C Ta Al Ta C Ta C Ta Al Ta C Ta C Ta Al Ta C Ta C Ta", "substrate_atoms": 12, "positions_from_the_learned_potential_A": [[-3.65, 2.11, 6.54], [-3.64, -0.01, 9.4], [-3.17, 1.82, 12.56], [-0.29, 4.09, 15.32], [-5.48, -1.06, 6.54], [-5.47, 3.16, 9.4], [-5.08, -1.36, 12.64], [-2.0, 0.49, 15.33], [-1.82, 5.28, 6.54], [-1.81, 3.16, 9.4], [-1.46, 5.04, 12.02], [-3.55, 3.9, 15.31], [-0.17, 1.69, 34.42], [-4.75, 0.11, 32.27], [-3.83, -1.48, 31.08], [-0.17, 1.69, 29.79], [-4.75, 0.11, 28.51], [-3.83, -1.48, 27.31], [-0.17, 1.69, 25.13], [-3.83, -1.48, 22.95], [-4.75, 0.11, 21.77], [-0.17, 1.69, 20.49], [-3.84, -1.5, 19.2], [-4.7, 0.07, 18.02], [-0.17, 4.86, 34.42], [-4.75, 3.28, 32.27], [-3.83, 1.69, 31.08], [-0.17, 4.86, 29.79], [-4.75, 3.28, 28.51], [-3.83, 1.69, 27.31], [-0.17, 4.86, 25.13], [-3.83, 1.69, 22.95], [-4.74, 3.28, 21.77], [-0.16, 4.87, 20.48], [-3.84, 1.69, 19.17], [-4.79, 3.26, 18.0], [-2.91, 0.11, 34.42], [-2.0, 1.69, 32.27], [-1.09, 0.11, 31.08], [-2.92, 0.11, 29.79], [-2.0, 1.69, 28.51], [-1.09, 0.11, 27.31], [-2.91, 0.11, 25.13], [-1.09, 0.11, 22.95], [-2.0, 1.69, 21.77], [-2.92, 0.11, 20.49], [-1.1, 0.13, 19.2], [-2.01, 1.75, 18.02], [-2.91, 3.28, 34.42], [-2.0, 4.86, 32.27], [-1.09, 3.28, 31.08], [-2.92, 3.28, 29.79], [-2.0, 4.86, 28.51], [-1.09, 3.28, 27.31], [-2.91, 3.28, 25.13], [-1.09, 3.28, 22.95], [-2.0, 4.86, 21.77], [-2.91, 3.27, 20.48], [-1.06, 3.29, 19.2], [-2.0, 4.87, 18.02]], "relaxed_positions_A": [[-3.65, 2.11, 6.54], [-3.64, -0.01, 9.4], [-3.53, 2.03, 12.37], [0.1, 4.33, 15.32], [-5.48, -1.06, 6.54], [-5.47, 3.16, 9.4], [-5.38, -1.07, 12.39], [-1.63, 1.01, 15.28], [-1.82, 5.28, 6.54], [-1.81, 3.16, 9.4], [-1.73, 5.23, 12.33], [-3.5, 4.23, 15.28], [-0.28, 1.75, 34.58], [-4.86, 0.17, 32.43], [-3.95, -1.42, 31.24], [-0.28, 1.75, 29.95], [-4.86, 0.17, 28.66], [-3.94, -1.42, 27.47], [-0.28, 1.75, 25.29], [-3.95, -1.42, 23.11], [-4.87, 0.17, 21.9], [-0.29, 1.74, 20.61], [-3.94, -1.43, 19.31], [-4.85, 0.12, 18.15], [-0.28, 4.92, 34.58], [-4.86, 3.34, 32.43], [-3.95, 1.75, 31.24], [-0.28, 4.92, 29.95], [-4.86, 3.34, 28.66], [-3.94, 1.75, 27.47], [-0.28, 4.92, 25.29], [-3.95, 1.75, 23.11], [-4.86, 3.33, 21.9], [-0.29, 4.92, 20.6], [-3.96, 1.75, 19.29], [-4.88, 3.33, 18.12], [-3.02, 0.17, 34.58], [-2.12, 1.75, 32.43], [-1.2, 0.17, 31.24], [-3.03, 0.17, 29.95], [-2.11, 1.75, 28.66], [-1.2, 0.17, 27.47], [-3.03, 0.17, 25.29], [-1.2, 0.17, 23.11], [-2.12, 1.75, 21.9], [-3.03, 0.16, 20.62], [-1.2, 0.17, 19.3], [-2.14, 1.76, 18.16], [-3.02, 3.34, 34.58], [-2.12, 4.92, 32.43], [-1.2, 3.34, 31.24], [-3.03, 3.34, 29.95], [-2.11, 4.92, 28.66], [-1.2, 3.34, 27.47], [-3.03, 3.34, 25.29], [-1.2, 3.34, 23.11], [-2.12, 4.92, 21.91], [-3.04, 3.34, 20.6], [-1.2, 3.34, 19.29], [-2.12, 4.93, 18.12]], "largest_force_eV_per_A": 0.074}, "notes_on_the_results": {"warnings": ["The joined cell has rearranged, moving an atom of Pm in Pm by 2.1 Å, and another search could end elsewhere."]}, "run_times": ["structure search with the learned potential PET-MAD and D3 (60 atoms): 160 s on 16 vCPUs (AMD EPYC).", "r²SCAN+rVV10 relaxation of a slab in our DFT code, 4 runs (48 to 60 atoms): 91 to 453 s each on 16 vCPUs (AMD EPYC, Intel Xeon).", "r²SCAN+rVV10 single point of a slab in our DFT code, 5 runs (12 to 60 atoms): 10 to 98 s each on 16 vCPUs (AMD EPYC, Intel Xeon).", "r²SCAN+rVV10 relaxation of a slab in our DFT code (12 atoms): 90 s on 16 vCPUs (AMD EPYC)."]}